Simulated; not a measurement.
{"formula": "La2AgAu4Si3", "space_group": "P-4m2", "property": "orbital make-up of the electronic states", "method": {"name": "r²SCAN, with Löwdin's projections of the states", "program": "our DFT code", "known_error": "In our tests on 61 crystals, our DFT code and VASP agreed within 0.05 eV on a centre and 1 point on a share nine times in ten, but another choice of orbitals often changes a share by 10 to 60% of itself, and typically moves a centre by 0.1 eV, or by 0.3 for an early metal's d and 0.7 for a metal's p."}, "notes": ["Our DFT code projects the states on free atoms' orbitals, made orthogonal by Löwdin's method, and our own script averages over energy, so counts and shares are approximate.", "A shell's centre is the mean energy of the middle 80% of its filled states, over all its element's atoms, and its marks are the means around their 10% and 90% points. Its count includes its share of the bonds, so a formally empty shell has one too.", "Energies are from the Fermi level, and states are counted down to −12 eV, or −17 for La 5d and Si 3p. A shell may have gaps between its marks, so its centre is a mean and needn't be a level. Weight in a distant band can pull a mark far out, and the centre too.", "Densities of states are of both spins, and are converged to about 5%, except beside narrow peaks and in dips. Those at the Fermi level are averaged over about 0.1 eV, so beside a steep edge they take in its tail.", "The rest of the states lies in shells that aren't named, such as most elements' outer s, or in no orbital, as between the atoms. Most metals' empty p shells aren't projected on, so their neighbours' counts and shares take in part of that weight.", "The d shell of La is wide enough to take in part of the neighbours' states, so its weight in the filled states and at the Fermi level can be too high.", "The f shell of La is empty in the free atom, so its count is mixed in from other states, and its weight in the filled states and at the Fermi level depends much on the projection.", "These states are calculated without spin–orbit coupling, which would split Au 5d."], "structure": {"cell": {"a": 4.422, "c": 10.411}, "sites": [["La", "2g", 0, 0.5, 0.2557], ["Ag", "1a", 0, 0, 0], ["Au", "1c", 0.5, 0.5, 0.5], ["Au", "1d", 0, 0, 0.5], ["Au", "2g", 0, 0.5, 0.8601], ["Si", "1b", 0.5, 0.5, 0], ["Si", "2g", 0, 0.5, 0.6284]], "relaxed_in": "r²SCAN", "starting_structure": "a calculated one from the Alexandria database"}, "values": {"filled_shells": {"La 5d": {"electrons_per_atom": 2.2, "centre_eV": -2.8, "lower_mark_eV": -7.6, "upper_mark_eV": -0.4}, "La 4f": {"electrons_per_atom": 0.2, "centre_eV": -2.13, "lower_mark_eV": -6.0, "upper_mark_eV": -0.2}, "Ag 4d": {"electrons_per_atom": 9.8, "centre_eV": -5.03, "lower_mark_eV": -6.5, "upper_mark_eV": -3.5}, "Au 5d": {"electrons_per_atom": 9.5, "centre_eV": -5.47, "lower_mark_eV": -6.7, "upper_mark_eV": -3.5}, "Si 3p": {"electrons_per_atom": 3.1, "centre_eV": -3.46, "lower_mark_eV": -6.8, "upper_mark_eV": -0.7}}, "states_at_the_fermi_level_per_eV_per_atom": 0.47, "mean_states_per_eV_per_atom_in_ranges_from_the_fermi_level": {"−1.5 to 0 eV": 0.44, "−0.3 to 0 eV": 0.35, "0 to 0.3 eV": 0.43, "0 to 1.5 eV": 0.35}, "shares_at_the_fermi_level_percent": {"La 5d": 38, "Si 3p": 24, "Au 5d": 9, "La 4f": 5, "Ag 4d": 1, "the rest": 23}, "states_at_the_fermi_level_per_eV_per_atom_of_its_element": {"La 5d": 0.9, "La 4f": 0.11, "Ag 4d": 0.058, "Au 5d": 0.1, "Si 3p": 0.37}}, "ground_state": {"method": "r²SCAN", "program": "our DFT code", "energy_above_hull_meV_per_atom": 48, "magnetic_order": "none"}, "notes_on_the_results": {"notes": ["Within 1.5 eV of the Fermi level the density of states, per eV and atom and averaged over about 0.1 eV, is highest (0.60) at −1.00 eV. It stays above half of that from −2.48 to +1.03 eV, which reaches beyond those 1.5 eV. Within 1.5 eV of the Fermi level it is lowest (0.25) at +1.10 eV."]}, "run_times": {"this_property": ["Our DFT code, r²SCAN single point with density of states (10 atoms, 256 k-points, 1,575-point k-mesh for the density of states): 33 s on 16 vCPUs (AMD EPYC)."]}}